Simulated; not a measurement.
{"formula": "MgCr2O4", "space_group": "Fd-3m", "property": "relaxed structure and ground state", "method": {"name": "AM05", "program": "VASP 6.6.1", "in_general": "The crystal is relaxed with density functional theory in VASP, a plane-wave PAW code, using AM05, a GGA functional, with spin. DFT starts from a learned potential's guess (PET-MAD or PET-OMat) where that lies near the starting structure, and from the starting structure too where the guess goes far. A few collinear magnetic orders are tried wherever a moment survives, and the relaxation keeps the starting symmetry unless such an order lowers it. All this is at 0 K, for perfectly ordered crystals, without zero-point energy, spin–orbit coupling, a Hubbard U or long-range dispersion forces. VASP gives the energies, forces and stresses, and our own optimiser moves the atoms and the cell, with the stress corrected for the finite cutoff."}, "values": {"volume_Å3_per_atom": 10.21, "density_g_per_cm3": 4.47, "band_gap_eV": 1.54, "least_direct_gap_eV": 1.54, "magnetic_order": "antiferromagnetic", "net_spin_moment_μB_per_formula_unit": 0.0, "largest_atomic_spin_moment_μB": 2.3}, "structure": {"origin_choice": 2, "cell": {"a": 8.299}, "sites": [["Mg", "8a", 0.125, 0.125, 0.125], ["Cr", "16d", 0.5, 0.5, 0.5], ["O", "32e", 0.2614, 0.2614, 0.2614]], "relaxed_in": "AM05", "starting_structure": "a measured one from the Crystallography Open Database", "before_relaxation": {"space_group": "Fd-3m", "origin_choice": 2, "cell": {"a": 8.327}, "sites": [["Mg", "8a", 0.125, 0.125, 0.125], ["Cr", "16d", 0.5, 0.5, 0.5], ["O", "32e", 0.2589, 0.2589, 0.2589]]}}, "measured": ["Measured at an unlisted temperature: a = 8.329 Å (Tarantino et al., IUCrJ, 2016; COD 1543900). The relaxed volume is 1.1% smaller. In the measured cell, the relaxed fractional coordinates put every atom within 0.01 Å of its measured place.", "The calculation began from the structure of COD 1533115 (Ehrenberg et al., Powder Diffraction 17, 230, 2002)."], "notes_on_the_results": {"notes": ["Relaxed MgCr₂O₄: space group Fd-3m, 14 atoms in the primitive cell, 10.21 Å³ per atom, 4.47 g/cm³", "Neighbours: Mg has 4 O at 1.96 Å [MgO₄ tetrahedron]. Cr has 6 O at 1.98 Å [CrO₆ octahedron, angles 84 to 96°]. O has 1 Mg at 1.96 Å and 3 Cr at 1.98 Å. The shortest Cr–Cr distance is 2.93 Å, Mg–Cr 3.44 Å and Mg–Mg 3.59 Å.", "Elemental O couldn't be calculated in AM05, so there is no formation energy.", "Magnetism: antiferromagnetic, with no net moment. Spins are opposed in 2/3 of the Cr–Cr pairs at 2.93 Å. The spins form (210) layers 0.9 Å apart, two up and two down. The moments within atomic spheres, whose radii are about 0.4 of each atom's shortest bond and so grow with it, are Cr ±2.30 μB.", "This is the lowest state found from six collinear starts. On the structure relaxed from parallel spins, rougher runs with fewer k-points give the states these energies in meV per Cr, by the share of Cr–Cr pairs that are opposed: this order (2/3 at 2.95 Å and 1/3 at 5.11 Å), −61; 2/3 at 2.95 Å and 2/3 at 5.11 Å, −56; half at 2.95 Å and half at 5.11 Å, −44; 1/3 at 2.95 Å and 2/3 at 5.11 Å, −33; parallel, 0. With each relaxed and with the full k-points, this state lies 74 meV per Cr below parallel spins. The list leaves out the state without moments, which lies at +1124.", "This order strains the crystal by up to 0.7% and shifts atoms by up to 0.02 Å, which is averaged out in the structure above.", "Band gap (AM05): 1.54 eV, direct. That is in the zone of the magnetic cell, which is twice as large as the crystal's primitive cell and folds its bands."]}, "run_times": {"this_calculation": ["The learned potential PET-OMat, first guess at the structure, which DFT may not use (14 atoms): 10 s on 4 vCPUs (Intel Xeon).", "VASP, AM05 single point, 7 runs (14 atoms): from 22 s (4×4×4 k-mesh, light settings) to 87 s (128 k-points, spin-polarised) on 16 vCPUs, summing to 5.9 min.", "VASP, AM05 single point, 4 runs (28 atoms, spin-polarised): from 2.1 min (32 k-points, light settings) to 3.7 min (72 k-points) on 32 vCPUs (AMD EPYC), summing to 12 min.", "The learned potential PET-OMat, finite-difference Hessian to precondition DFT's relaxation, 3 runs: from 7 s (14 atoms) to 10 s (28 atoms) on 4 vCPUs (Intel Xeon), summing to 27 s.", "VASP, AM05 relaxation (14 atoms, 4×4×4 k-mesh, spin-polarised, 4 steps): 2.7 min on 16 vCPUs (Intel Xeon).", "VASP, AM05 relaxation, 2 runs (28 atoms, 3×3×3 k-mesh, spin-polarised, 4 steps): 4.6 to 6.3 min each on 32 vCPUs (AMD EPYC).", "VASP, AM05 single point with band energies (28 atoms, 72 k-points, bands at 106 k-points, spin-polarised): 23 min on 32 vCPUs (AMD EPYC).", "Together these used 27 vCPU-hours."]}}